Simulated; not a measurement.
{"material": "amorphous Hf₇₆Al₁₃Zr₁₁ oxide", "family": "amorphous high-κ oxides", "design": {"base": "Hf", "second": "Zr", "second_percent": 11, "third": "Al", "third_percent": 13, "fourth": null, "fourth_percent": 0, "nitrogen": 0}, "nominal_atomic_percent": {"Al": 4.43, "Hf": 25.89, "O": 65.93, "Zr": 3.75}, "method": "The learned potential PET-MAD-S 1.6 cooled 6 melts of about 100 atoms (starting temperature 4200 to 4500 K) at 92 to 99 K/ps, with its pressure corrected to DFT's, to 45% of their starting temperature, and then to 300 K in a few ps. r²SCAN+rVV10 then relaxed each glass's atoms and volume at 0 K. Springs kept the hot anions from pairing. So fast a quench leaves more disorder than a real glass has, and the composition may really crystallise or unmix. VASP then calculated the cells in r²SCAN+rVV10 at one k-point, without spin. A cell counts as relaxed if no force is over 0.15 eV/Å. A learned potential proposes how the ions follow a strain or a field, and directions in which it slides are pinned. That can leave one cell's modulus a fifth too high. The moduli are Voigt's averages, an upper bound. Neighbours are counted within 1.32 times the cation's usual distance to its three nearest anions, and their means are over the cations. The mean bond length averages each kind of bond's median. The formation energy is from the elements' crystals and molecules, whose runs had their own cutoff and k-meshes, with no correction. The electrons' responses are plain r²SCAN's. The spectrum is of independent electrons on a finer mesh, with the empty bands raised by HSE06's shift. Tauc's line is fitted where α is 30,000 to 200,000 per cm, and no gap is given where it ends well below the cells' lowest transitions. The index is at 633 nm, from ε∞ in a finite field, with that spectrum's dispersion.", "check_against_measurements": {"summary": "Against measurements on dense films and bulk glasses of oxides and oxynitrides, this method's mean error, and its root-mean-square error in a change, were: density 1% low and 5% (45 cases); Young's modulus 18% low and 21% (29 cases); index 1% high and 3% (34 cases); dielectric constant κ 3% low and 37% (76 cases); Tauc gap 13% low and 23% (31 cases, and 1 with no value). Over amorphous materials of all sorts, they were 1% high and 2% for 50 bond lengths, and 1% high and 13% for 53 coordination numbers. No formation energy or thermal conductivity was compared.", "properties": {"density": {"bar": "met", "least_change_taken_as_resolved": "12%"}, "Young's modulus": {"bar": "missed, with an error in a change of 21% (23% among films), against a bar of 11% and 64% for predicting no change", "least_change_taken_as_resolved": "26%"}, "refractive index": {"bar": "missed, with an error in a change of 4.1% among films, against a bar of 3.5% and 19% for predicting no change", "least_change_taken_as_resolved": "7%"}, "dielectric constant κ": {"bar": "missed, with an error in a change of 37% (45% among films), against a bar of 15% and 90% for predicting no change", "least_change_taken_as_resolved": "57%"}, "Tauc gap": {"bar": "missed, with an error in a change of 23%, against a bar of 9% and 39% for predicting no change", "least_change_taken_as_resolved": "26%"}, "mean bond length": {"bar": "missed, with an error in a change of 2.7% among films, against a bar of 2% and 22% for predicting no change", "least_change_taken_as_resolved": "4%"}, "mean coordination number": {"bar": "missed, with an error in a change of 13% (15% among films), against a bar of 10% and 69% for predicting no change", "least_change_taken_as_resolved": "17%"}}}, "density_g_per_cm3": {"mean": 8.518, "standard_error": 0.044, "cells": 6}, "youngs_modulus_gpa": {"mean": 153.485, "standard_error": 6.17, "cells": 6}, "refractive_index": {"mean": 2.077, "standard_error": 0.006, "cells": 4}, "static_dielectric_constant": {"mean": 18.76, "standard_error": 0.559, "cells": 4}, "tauc_gap_ev": {"mean": 5.407, "standard_error": 0.081, "cells": 4}, "mean_coordination": {"mean": 6.293, "standard_error": 0.032, "cells": 6}, "mean_bond_length_angstrom": {"mean": 2.082, "standard_error": 0.005, "cells": 6}, "formation_energy_ev_per_atom": {"mean": -3.671, "standard_error": 0.007, "cells": 6}, "reuss_lower_bound_on_youngs_modulus_gpa": 137.571, "neighbours": {"Al": {"O": {"number": 4.885, "median_distance_angstrom": 1.827}}, "Hf": {"O": {"number": 6.494, "median_distance_angstrom": 2.107}}, "O": {"Al": {"number": 0.32, "median_distance_angstrom": 1.827}, "Hf": {"number": 2.552, "median_distance_angstrom": 2.107}, "Zr": {"number": 0.378, "median_distance_angstrom": 2.129}}, "Zr": {"O": {"number": 6.522, "median_distance_angstrom": 2.129}}}, "spectrum": {"note": "Near and below the gap it includes the defect states that so fast a quench leaves.", "photon_energy_ev": [4.4, 4.9, 5.4, 5.9, 6.4, 6.9, 7.4, 7.9, 8.4], "epsilon_2": [0.0, 0.0, 0.036, 0.33, 1.138, 2.489, 3.807, 4.759, 5.187]}, "notes_on_the_results": {"remarks": ["HSE06's highest filled and lowest empty levels at Γ, which may be a defect's, lie 5.13, 5.67, 5.27, 5.25 eV apart in the cells. It puts the six levels on each side of the gap 1.13 eV further apart, on average, than r²SCAN does.", "Tauc's line is fitted to the cells' mean r²SCAN spectrum of independent electrons, raised by that much, where α is 30,000 to 200,000 cm⁻¹. α first reaches 10,000 cm⁻¹ at 5.60 eV and 100,000 cm⁻¹ at 6.30 eV.", "The cells' own indices are 2.090, 2.070, 2.063, 2.084, and those cells' mean density is 8.526 g/cm³."]}, "run_times": ["melt and quench on the learned potential PET-MAD-S 1.6 (with VASP's single points, to correct its pressure), 6 runs (100 to 102 atoms): 3,265 to 7,566 s each on 4 vCPUs (AMD EPYC, Intel Xeon).", "r²SCAN+rVV10 relaxation in VASP, 6 runs (100 to 102 atoms): 274 to 458 s each on 16 vCPUs (AMD EPYC, Intel Xeon).", "r²SCAN response to a field in VASP, 4 runs (100 to 102 atoms): 745 to 2,833 s each on 16 vCPUs (AMD EPYC, Intel Xeon).", "r²SCAN+rVV10 force constants in VASP, 4 runs (100 to 102 atoms): 513 to 777 s each on 16 vCPUs (AMD EPYC, Intel Xeon).", "r²SCAN+rVV10 elastic constants in VASP, 6 runs (100 to 102 atoms): 849 to 1,297 s each on 16 vCPUs (AMD EPYC, Intel Xeon).", "HSE06 levels in VASP, 4 runs (100 to 102 atoms): 192 to 214 s each on 16 vCPUs (AMD EPYC, Intel Xeon).", "r²SCAN optical spectrum in VASP, 4 runs (100 to 102 atoms): 576 to 693 s each on 16 vCPUs (AMD EPYC, Intel Xeon)."]}